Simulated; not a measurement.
{"material": "amorphous Hf₉₀Ba₁₀ oxide", "nominal_atomic_percent": {"Ba": 3.45, "Hf": 31.03, "O": 65.52}, "how_its_cells_were_made": "The learned potential PET-MAD-S 1.6 cooled 6 melts of about 100 atoms (starting temperature 4200 to 4400 K) at 93 to 98 K/ps, with its pressure corrected to DFT's, to 45% of their starting temperature, and then to 300 K in a few ps. VASP, in r²SCAN+rVV10 without spin, then relaxed each glass's atoms and volume at 0 K. Springs kept the hot anions from pairing. So fast a quench leaves more disorder than a real glass has, and the composition may really crystallise or unmix.", "cell": "Number 2 of 6. One cell's values scatter about the glass's.", "atoms_in_the_cell": {"Ba": 4, "Hf": 31, "O": 66}, "structure": {"method": "A learned potential's quench, last relaxed in r²SCAN+rVV10 by our DFT code.", "cubic_cell_side_angstrom": 11.063, "positions_angstrom": {"Ba": [[8.65, 8.72, 9.1], [2.43, 3.52, 3.12], [0.35, 1.06, 7.72], [0.13, 4.47, 10.25]], "Hf": [[6.5, 5.4, 9.39], [2.88, 7.38, 2.69], [3.89, 3.56, 6.99], [5.67, 8.7, 1.97], [6.63, 2.59, 7.98], [9.42, 3.5, 5.57], [10.06, 6.07, 7.07], [9.44, 3.47, 2.33], [2.57, 10.54, 3.89], [3.28, 2.05, 9.99], [10.5, 0.38, 4.17], [5.74, 5.41, 2.46], [6.6, 6.23, 6.04], [8.66, 8.7, 4.25], [5.01, 8.12, 8.5], [0.13, 8.86, 6.09], [4.85, 8.89, 5.21], [6.24, 2.92, 4.7], [3.56, 5.68, 10.93], [8.62, 6.53, 1.15], [3.2, 9.73, 11.03], [2.51, 6.55, 5.9], [0.75, 1.21, 0.81], [1.22, 8.05, 9.11], [0.17, 9.06, 1.63], [8.61, 11.03, 1.49], [6.1, 0.06, 10.44], [6.8, 3.1, 0.6], [4.46, 0.34, 7.38], [5.16, 0.94, 2.46], [10.97, 6.29, 3.49]], "O": [[10.57, 4.36, 4.05], [5.92, 4.58, 7.25], [0.96, 0.3, 2.8], [10.57, 1.9, 5.43], [6.4, 0.7, 8.53], [8.4, 5.39, 6.1], [8.15, 3.31, 3.96], [0.34, 2.94, 1.6], [9.36, 7.89, 6.27], [6.91, 1.08, 1.28], [0.01, 9.52, 8.05], [4.96, 10.38, 0.98], [2.84, 3.85, 10.83], [6.78, 7.01, 8.02], [7.76, 2.62, 6.37], [1.89, 6.42, 10.16], [7.38, 9.57, 2.55], [9.43, 1.38, 2.77], [0.99, 7.13, 1.93], [2.33, 9.36, 2.16], [3.94, 7.89, 0.82], [3.39, 1.19, 3.32], [8.79, 2.7, 0.58], [2.67, 0.66, 0.52], [5.54, 3.19, 2.52], [6.67, 7.02, 1.53], [9.73, 9.9, 2.83], [4.54, 7.11, 6.32], [5.08, 1.88, 0.04], [4.92, 7.36, 3.35], [7.31, 3.53, 9.61], [4.22, 3.63, 5.06], [8.99, 6.95, 3.28], [11.05, 8.31, 4.02], [0.36, 6.45, 5.72], [6.82, 8.13, 5.09], [3.2, 8.7, 9.22], [3.7, 10.62, 5.71], [5.89, 9.1, 9.94], [5.61, 4.86, 0.16], [9.72, 8.13, 0.69], [2.88, 8.38, 4.58], [9.5, 10.2, 5.4], [3.71, 5.55, 1.92], [5.4, 9.55, 7.12], [5.31, 1.92, 6.49], [10.64, 6.83, 8.78], [2.9, 1.8, 7.7], [6.27, 1.1, 4.03], [1.8, 7.97, 7.1], [6.21, 5.16, 4.38], [1.11, 1.94, 9.99], [10.34, 4.09, 7.34], [2.55, 4.99, 7.08], [7.98, 10.59, 10.68], [4.02, 0.06, 9.45], [1.24, 9.2, 10.83], [7.63, 4.64, 1.78], [4.65, 6.28, 9.32], [8.1, 6.18, 10.28], [4.73, 3.08, 8.84], [1.04, 10.57, 5.31], [10.47, 10.86, 0.58], [10.18, 5.33, 1.61], [4.76, 9.97, 3.42], [2.07, 5.96, 3.99]]}}, "density": {"method": "The volume that VASP's r²SCAN+rVV10 gave after the learned potential's quench.", "known_error": "It was 4% from the measured density (root mean square) in 45 oxide glasses and dense films.", "g_per_cm3": 8.75}, "thermal_conductivity": {"method": "Calculated by the harmonic theory of Allen and Feldman, in r²SCAN+rVV10 without spin, by our plane-wave PAW DFT code. That relaxed the cell's atoms again at its volume, to 0.003 eV/Å, and found its force constants by perturbation theory, at 500 eV and Γ. They were interpolated to 4×4×4 wavevectors, with the long-ranged forces of the Born charges. A mode's diffusivity sums its couplings to the others by the heat flux, and we gave that sum's delta function a Gaussian's standard deviation of 1.1 meV, which is four spacings of the lower half of the modes. The modes have Bose–Einstein statistics, and the structure is frozen at every temperature. Anharmonicity, the long free paths of sound waves, any electrons' heat and a film's interfaces are left out.", "known_error": "It usually reads low, and it failed its check on films. For about 55 bulk oxide glasses at room temperature, it gave a median 0.8 of the measured value, and 0.65 to 1.1 for eight in ten. About a quarter of those were measured as diffusivities, which we multiplied by our own heat capacities. For 19 oxide and nitride films the median was 0.8 too, but that range was 0.5 to 1.6, and it predicted the changes between one laboratory's films no better than assuming none. In–Zn and In–Ga–Zn oxides read 0.45 to 0.75, and no oxide of Hf or Zr could be checked. Other temperatures are nearly unchecked, and the cold values can be much lower still, as Si₃N₄'s was at 100 K.", "cautions": ["Some of these results are doubtful; see the notes after them."], "at_300_k_w_per_m_k": 0.738, "along_x_y_and_z_at_300_k_w_per_m_k": [0.74, 0.749, 0.726], "by_temperature_w_per_m_k": {"100 K": 0.361, "150 K": 0.496, "200 K": 0.602, "250 K": 0.681, "300 K": 0.738, "400 K": 0.81, "500 K": 0.85, "600 K": 0.874}, "notes_on_the_results": {"cautions": ["In this cell, some interpolated modes away from Γ are imaginary, and are left out."]}}, "dielectric_response": {"method": "Perturbation theory in r²SCAN+rVV10 by our DFT code, on a shifted 2×2×2 mesh, with the ions' part from the harmonic modes at Γ. One soft mode can dominate that part in a cell.", "known_error": "These weren't themselves checked against measurements. In 356 oxide cells both constants were a median 2% above those of a method in VASP, whose static constant erred by about 25% against measured oxides. That one was 1.6 to 1.8 times too high for five of nine films with much La or Zr, and only 0.4 to 0.6 of the four highest measured constants, those of Nb₂O₅, SrTa₂O₆, LaLuO₃ and a bismuth borate.", "electronic_dielectric_constant": 4.1, "static_dielectric_constant": 20.5, "mean_born_charges_e": {"Ba": 2.87, "Hf": 4.83, "O": -2.44}}, "run_times": ["r²SCAN+rVV10 relaxation, perturbation theory with a field and Allen–Feldman sums in our DFT code (101 atoms): 871 s on 16 vCPUs (AMD EPYC)."]}